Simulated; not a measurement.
{"formula": "Ba2RhCu", "space_group": "P6_3/mmc", "property": "optical response and colour of a metal", "method": {"name": "r²SCAN+rVV10", "program": "dft", "known_error": "In our tests on 21 metals, its reflectance near 633 nm missed the measured one by 4 percentage points in the median, but by 19 to 28 in copper, TiN and AuAl₂, and in an earlier test by 38 in VN."}, "notes": ["The spectrum is that of independent particles, without local fields or spin–orbit coupling. The free electrons' damping isn't calculated, but taken as 0.1 eV. The transitions between bands are smeared by 0.1 eV, and their lifetimes, which would smooth peaks and dips, are left out.", "A reflectance is a flat surface's at normal incidence, and the colour is that of its mirror reflection in daylight. They and ε are means over polarisations. The film is free-standing and has that mean ε, and the sunlight is AM1.5G. The sphere is far smaller than the wavelength, and a value for a range is a mean over photon energy. The dip is the lowest clear local minimum from 390 to 750 nm, and its place is only rough.", "r²SCAN+rVV10 puts the filled d bands of Cu too high, so any transitions from them begin too low, in a true metal by some tenths of an eV. Local fields would change ε most for light polarised perpendicular to its layers.", "The lowest plasmon is taken as the first energy at which ε₁ rises through zero with an ε₂ under 2, or under 5 if that zero is sharp. The strongest peak of energy loss can lie far higher."], "structure": {"cell": {"a": 4.37, "c": 16.66}, "sites": [["Ba", "4f", "1/3", "2/3", 0.6284], ["Rh", "2c", "1/3", "2/3", 0.25], ["Cu", "2b", 0, 0, 0.25]], "relaxed_in": "r²SCAN+rVV10", "starting_structure": "a calculated one from the Open Quantum Materials Database"}, "values": {"unscreened_plasma_energy_of_free_electrons_eV": 2.01, "least_unscreened_plasma_energy_over_polarisations_eV": 1.73, "polarisation_of_plasmon_and_onset": "along c", "lowest_plasmon_eV": 7.51, "interband_onset_eV": null, "reflectance_percent": {"450 nm": 46, "550 nm": 45, "633 nm": 40, "650 nm": 41}, "permittivity_at_633_nm": {"ε1": 2.3, "ε2": 11}, "dip_in_reflectance": {"wavelength_nm": 610, "reflectance_percent": 39}, "interband_ε2": {"0.5 eV": 50, "0.75 eV": 34, "1 eV": 24, "1.25 eV": 12, "1.5 eV": 11, "2 eV": 11, "3 eV": 7.4, "5 eV": 2.9}, "colour_CIELAB": {"L*": 71, "a*": -2, "b*": -2, "C*": 3}, "sunlight_absorbed_by_an_opaque_piece_percent": 53, "daylight_through_a_10_nm_film_percent": 36, "width_of_hyperbolic_range_eV": 0.0, "absorption_of_a_small_sphere_in_water_um2_per_um3": {"400 to 700 nm": 21, "700 to 1350 nm": 9.8}, "mean_interband_ε2_from_800_to_2500_nm": 24}, "ground_state": {"method": "r²SCAN+rVV10", "program": "dft", "energy_above_hull_meV_per_atom": 0, "magnetic_order": "none"}, "notes_on_the_results": {"notes": ["The free electrons' plasma energy is 2.01 eV (1.7 across c and 2.5 along c). The plasmon is given for light polarised along c, where the crystal conducts best. That polarisation's ε₁ first rises through zero at 1.34 eV, but with an ε₂ of 6.2 that is too damped to count as a plasmon. The lowest zero that is sharp, or has little loss, is the plasmon at 7.51 eV. By axis, the lowest plasmons are: 6.35 eV (a zero at 0.18 eV is too damped) across c and 7.51 eV (a zero at 1.34 eV is too damped) along c.", "Up to 8 eV, the mean ε₂ of the transitions between bands has a local peak of 52 at 0.4 eV. For light polarised along c, the ε₂ of the transitions between bands is already over 1 at 0.3 eV, the lowest energy that is looked at, so no onset is given. A clear window, in which it stays under 1 just above the plasmon, is looked for only where the plasmon lies under 5 eV.", "At 633 nm, depending on the polarisation, it reflects 43% across c and 33% along c, a contrast of 10 points.", "Between 0.5 and 5 eV, a small sphere of it in water absorbs with its most prominent peak at 4.56 eV, where its cross-section for each volume is 136 μm² per μm³ and ε is −2.5 + 2.4i for the polarisation that absorbs most. The sphere's plasmon needs ε₁ near −3.5 and a small ε₂.", "From 6.35 eV to 7.50 eV, ε₁ is negative for one polarisation and positive for another, and that is the widest of several such stretches. But to count as hyperbolic it has to be larger in size than ε₂ in both, and no such range is 0.05 eV wide. Within that stretch it comes nearest at 7.20 eV, where ε is 0.45 + 1.6i across c and −0.40 + 1.4i along c."]}, "run_times": {"this_property": ["r²SCAN+rVV10 single point with independent-particle optics (8 atoms, 300 k-points, 161 bands, k·p interpolation between the k-points): 92 s on 4 vCPUs (AMD EPYC)."]}}